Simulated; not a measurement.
{"reaction": "WCl5 + H2O → WCl4(OH) + HCl", "what": "Exchange of Cl in tungsten pentachloride with H2O, in the gas", "ligands": {"OH": "hydroxo"}, "about": "Each species is calculated as one uncharged molecule in vacuum, in its lowest form found, whatever its form in a real solid, liquid or vapour. Molecules are chosen to fill series, and some have never been made.", "series": ["Exchange of Cl in MCl5 with H2O, in the gas", "Exchange of Cl in WCl5 with a co-reactant, in the gas"], "method": {"program": "The DFT code, in Gaussian basis sets, with all electrons and scalar relativity (X2C).", "structures": "Shapes, conformers and spins were searched with the learned potential OrbMol-v2. The lowest few of each spin were then relaxed in PBE0-D3(BJ), which also gave the harmonic vibrations. That used x2c-TZVPPall on C and H, and the energies' basis on other atoms.", "energies": "Single points on those structures, each with a search for lower electronic states, in x2c-TZVPPall (quadruple zeta from K on) with added diffuse functions, and with no counterpoise correction. Open shells are unrestricted, and so is a singlet where that lowers it. Each species has the spin that is lowest in ωB97M-V, which is the main method. ωB97M(2) is a double hybrid. Its second-order term can fail badly for a partly filled d shell, above all in the first row.", "CCSD(T)": "On restricted Hartree–Fock orbitals, in x2c-TZVPPall, plus MP2's change on going to x2c-QZVPPall with added diffuse functions. Hf to Hg instead have cc-pwCVTZ-PP and cc-pwCVQZ-PP, with core potentials. The valence is correlated, with any shells just under it, and the rest is frozen. It isn't extrapolated to a complete basis.", "thermal_terms": "An ideal gas at 1 bar, of rigid rotors with PBE0-D3(BJ)'s unscaled harmonic vibrations. The entropy of modes under about 100 cm⁻¹ is damped by Grimme's formula. Only one conformer counts, so entropies and free energies of floppy molecules are rough. All the methods share these terms, and the spin–orbit shift.", "charges_and_bond_orders": "Intrinsic charges and spin populations come from the DFT code's own form of intrinsic atomic orbitals, and bond orders are Wiberg–Mayer indices in similar orbitals.", "spin_orbit_coupling": "Its shift is that of self-consistent two-component PBE0, in a triple-zeta basis with spin–orbit core potentials on heavy atoms. A light degenerate radical has its first-order lowering instead, and a free F, Cl or Br atom has its hydride's shift plus that lowering (an atom's from the DFT code's built-in PBE atom)."}, "check_against_measurements": "This reaction counts as unchecked, as the check had too few cases like it. On 30 measured exchange enthalpies (nearly all the mean, per ligand, of replacing all of a centre's halides, methyls or hydrides with HF or water), ωB97M-V is off by a mean of 5 kJ/mol (11%), and passes the marks that were set beforehand.", "check_of_the_search": "Of 139 random reactions that were searched again, with 2.5 times the effort and other random starts, 0 of 263 species and 2 of 32 saddles came out over 4 kJ/mol lower. The largest fall in a barrier was 41 kJ/mol (13%). The reaction enthalpies moved by a mean of 0.1 kJ/mol (0.04%). That leaves out 1 whose repeat hadn't ended.", "doubts": ["WCl5 has a degenerate ground state, whose spin–orbit lowering (about 13 kJ/mol to first order) is treated only roughly, and may be missed in part or wholly. Every method shares that error."], "products_less_reactants": {"enthalpy_at_298_K_kJ_per_mol": {"ωB97M-V": -15.6, "PBE0-D3(BJ)": -6.0, "r²SCAN-D4": -11.6, "ωB97M(2)": -11.8, "CCSD(T)": -11.6}, "agreement": "The 5 values agree on its sign. They span 10 kJ/mol, or 61% of ωB97M-V's.", "its_parts_kJ_per_mol": {"ωB97M-V electronic energy": -10.1, "spin–orbit shift": 2.2, "PBE0-D3(BJ) zero-point energy": -6.4, "heating to 298 K": -1.3}, "PBE0-D3(BJ)_entropy_at_298_K_J_per_mol_K": 8, "ωB97M-V_Gibbs_energy_at_1_bar_kJ_per_mol": {"298 K": -18, "500 K": -21, "700 K": -24}, "D3(BJ)_dispersion's_part_of_PBE0's_value_kJ_per_mol": 3.1}, "barrier": {"path": "One step, in the reactant's spin, in which one molecule of the co-reactant binds to the centre, and passes a hydrogen to the leaving ligand's donor atom. No other mechanism was searched, and one may be faster. Any complex of the two reactants isn't calculated here. Where a Lewis acid meets a base such as NH3 or H2O, the barrier from their complex can be higher by 100 kJ/mol or more.", "search": "It's the lowest found in 16 tries with the learned potential OrbMol-v2, refined in PBE0-D3(BJ). It was followed downhill to both sides in PBE0-D3(BJ) too.", "check_against_measurements": "This kind of step is unchecked, as the check had no such case. A check on 9 measured activation energies (of β-hydride elimination from alkyls of B, Al and Ga, and of the decay of SiH4, Si2H6 and GeH4) missed its marks, as only 5 gave a saddle in PBE0. With ωB97M-V added for such saddles, 9 of the same cases give one, and ωB97M-V is off by a mean of 10 kJ/mol (6.3%), and most on Si2H6, whose saddle lies under its products. Its changes between like molecules are 83% off, and too few are clear for a verdict.", "from_the_separate_reactants_to_the_saddle_without_tunnelling": {"enthalpy_at_298_K_kJ_per_mol": {"ωB97M-V": 9.9, "PBE0-D3(BJ)": 9.0, "r²SCAN-D4": 0.2, "ωB97M(2)": 8.8, "CCSD(T)": 11.9}, "agreement": "The 5 values leave its sign open, as at least one is within 4 kJ/mol of zero. They span 12 kJ/mol, or 118% of ωB97M-V's.", "its_parts_kJ_per_mol": {"ωB97M-V electronic energy": 15.4, "spin–orbit shift": 3.9, "PBE0-D3(BJ) zero-point energy": -3.2, "heating to 298 K": -6.3}, "PBE0-D3(BJ)_entropy_at_298_K_J_per_mol_K": -145, "ωB97M-V_Gibbs_energy_at_1_bar_kJ_per_mol": {"298 K": 53, "500 K": 82, "700 K": 111}, "D3(BJ)_dispersion's_part_of_PBE0's_value_kJ_per_mol": -10.2}, "saddle_in_PBE0-D3(BJ)": {"imaginary_wavenumber_cm⁻¹": 635, "breaking": [{"bond": "O–H", "length_Å": 1.387, "order": 0.27}, {"bond": "W–Cl", "length_Å": 2.694, "order": 0.29}], "forming": [{"bond": "Cl–H", "length_Å": 1.426, "order": 0.62}, {"bond": "W–O", "length_Å": 1.993, "order": 0.68}], "moving_hydrogen's_intrinsic_charge_e": 0.28, "centre's_intrinsic_charge_e": 1.35, "atoms_Å": "W 0.000 0.000 0.000; Cl 0.464 0.353 -2.209; Cl -2.071 0.812 -0.018; Cl 0.029 -0.424 2.284; Cl -0.303 -2.184 -0.389; Cl 0.665 2.578 0.414; O 1.961 0.242 0.261; H 1.704 1.602 0.349; H 2.240 -0.034 1.143"}}, "rates": {"method": "Transition-state theory for this one path, with no tunnelling or recrossing, for a free precursor molecule in 100 Pa of the co-reactant. It's capped where the step or its reverse would outrun the collisions of hard spheres 5 Å across. Where the two bind by over about 90 kJ/mol, most of the precursor can be held as their complex, and reacts more slowly than this. It's the forward rate alone, in the high-pressure limit, so a small molecule at a reactor's pressure can be far slower, and a surface far faster. The rates aren't checked against measurements, and an error of 10 kJ/mol changes one 8-fold at 300 °C. The methods share their entropies, whose error can be tenfold too, and isn't in the spread.", "200 °C": {"log10_of_the_rate_per_s": {"ωB97M-V": 1.3, "PBE0-D3(BJ)": 1.4, "r²SCAN-D4": 2.4, "ωB97M(2)": 1.5, "CCSD(T)": 1.1}, "spread_across_methods_in_powers_of_ten": 1.3, "in_ωB97M-V": {"set_by": "the saddle", "ΔH_kJ_per_mol": 10, "log10_of_the_prefactor_of_exp(−ΔH/RT)_per_s": 2.4}}, "300 °C": {"log10_of_the_rate_per_s": {"ωB97M-V": 1.6, "PBE0-D3(BJ)": 1.7, "r²SCAN-D4": 2.5, "ωB97M(2)": 1.7, "CCSD(T)": 1.4}, "spread_across_methods_in_powers_of_ten": 1.1, "in_ωB97M-V": {"set_by": "the saddle", "ΔH_kJ_per_mol": 10, "log10_of_the_prefactor_of_exp(−ΔH/RT)_per_s": 2.6}}, "400 °C": {"log10_of_the_rate_per_s": {"ωB97M-V": 1.8, "PBE0-D3(BJ)": 1.9, "r²SCAN-D4": 2.6, "ωB97M(2)": 1.9, "CCSD(T)": 1.7}, "spread_across_methods_in_powers_of_ten": 0.9, "in_ωB97M-V": {"set_by": "the saddle", "ΔH_kJ_per_mol": 11, "log10_of_the_prefactor_of_exp(−ΔH/RT)_per_s": 2.7}}}, "species": [{"species": "WCl5", "name": "tungsten pentachloride", "formula": "Cl5W", "spin": "doublet", "⟨S²⟩_in_ωB97M-V": 0.755, "starts_relaxed": {"by the learned potential": 16, "by DFT, until clearly higher": 6}, "in_PBE0-D3(BJ)": {"bonds_to_the_centre": [{"ligand": "Cl", "count": 2, "distances_Å": {"W–Cl": 2.3}, "bond_order": 0.88, "relaxed_force_constant_N_per_m": 226, "ligand's_intrinsic_charge_e": -0.32}, {"ligand": "Cl", "count": 2, "distances_Å": {"W–Cl": 2.233}, "bond_order": 1.04, "relaxed_force_constant_N_per_m": 250, "ligand's_intrinsic_charge_e": -0.21}, {"ligand": "Cl", "count": 1, "distances_Å": {"W–Cl": 2.219}, "bond_order": 1.07, "relaxed_force_constant_N_per_m": 264, "ligand's_intrinsic_charge_e": -0.18}], "angles_degrees": {"Cl–W–Cl": [89, 91, 116, 122, 177]}, "centre's_charge_e": {"intrinsic": 1.24, "Bader": 2.3}, "centre's_intrinsic_spin_population": 0.86, "dipole_moment_D": 0.67, "highest_filled_level_eV": -6.97, "orbital_gap_eV": 2.32, "zero_point_energy_kJ_per_mol": 17.0, "entropy_at_298_K_J_per_mol_K": 407, "strongest_harmonic_infrared_bands_[cm⁻¹,km/mol]": [[120, 22], [369, 156], [397, 149], [417, 9], [426, 81]], "atoms_Å": "W 0.000 0.000 0.000; Cl 0.737 0.326 -2.154; Cl -2.106 0.159 -0.725; Cl -0.787 -0.233 2.148; Cl 1.057 -1.947 0.122; Cl 0.979 1.917 0.596"}}, {"species": "H2O", "name": "water", "formula": "H2O", "smiles": "O", "spin": "singlet"}, {"species": "WCl4(OH)", "name": "tetrachloro(hydroxo)tungsten", "formula": "HCl4OW", "spin": "doublet", "⟨S²⟩_in_ωB97M-V": 0.754, "starts_relaxed": {"by the learned potential": 24, "by DFT, until clearly higher": 5}, "in_PBE0-D3(BJ)": {"bonds_to_the_centre": [{"ligand": "Cl", "count": 1, "distances_Å": {"W–Cl": 2.291}, "bond_order": 0.9, "relaxed_force_constant_N_per_m": 238, "ligand's_intrinsic_charge_e": -0.31}, {"ligand": "Cl", "count": 2, "distances_Å": {"W–Cl": 2.239}, "bond_order": 1.02, "relaxed_force_constant_N_per_m": 271, "ligand's_intrinsic_charge_e": -0.24}, {"ligand": "Cl", "count": 1, "distances_Å": {"W–Cl": 2.327}, "bond_order": 0.8, "relaxed_force_constant_N_per_m": 201, "ligand's_intrinsic_charge_e": -0.39}, {"ligand": "OH", "count": 1, "distances_Å": {"W–O": 1.84}, "bond_order": 1.07, "relaxed_force_constant_N_per_m": 420, "ligand's_intrinsic_charge_e": -0.23}], "angles_degrees": {"Cl–W–Cl": [90, 92, 114, 176], "Cl–W–O": [88, 89, 123]}, "centre's_charge_e": {"intrinsic": 1.42, "Bader": 2.44}, "centre's_intrinsic_spin_population": 0.84, "dipole_moment_D": 1.59, "highest_filled_level_eV": -6.85, "orbital_gap_eV": 2.45, "zero_point_energy_kJ_per_mol": 49.3, "entropy_at_298_K_J_per_mol_K": 417, "strongest_harmonic_infrared_bands_[cm⁻¹,km/mol]": [[269, 27], [369, 128], [397, 231], [683, 294], [3847, 194]], "atoms_Å": "W 0.000 0.000 0.000; Cl -1.608 1.131 -1.176; Cl -1.537 -0.951 1.321; Cl 0.851 1.909 0.804; Cl 1.681 -1.212 1.059; O 0.561 -0.755 -1.581; H 1.301 -1.370 -1.572"}}, {"species": "HCl", "name": "hydrogen chloride", "formula": "HCl", "smiles": "Cl", "spin": "singlet"}], "run_times": ["search over shapes, conformers and spins, with the learned potential OrbMol-v2, 4 runs (2 to 7 atoms): 9 to 27 s each on 4 vCPUs (AMD EPYC).", "PBE0-D3(BJ) relaxations and vibrations, in the DFT code, 4 runs (2 to 7 atoms): 4 to 2,129 s each on 4 vCPUs (AMD EPYC).", "single points in four functionals, with PBE0's charges and bond orders, in the DFT code, 4 runs (2 to 7 atoms): 8 to 191 s each on 4 vCPUs (AMD EPYC).", "PBE0 single points without and with spin–orbit coupling, in the DFT code, 5 runs (2 to 9 atoms): 3 to 105 s each on 4 vCPUs (AMD EPYC).", "CCSD(T) in a triple-zeta basis, and MP2 in a quadruple-zeta one, in the DFT code, 2 runs (6 to 7 atoms): 583 to 639 s each on 16 vCPUs (AMD EPYC).", "CCSD(T) in a triple-zeta basis, and MP2 in a quadruple-zeta one, in the DFT code, 2 runs (2 to 3 atoms): 3 s each on 4 vCPUs (AMD EPYC).", "search for the saddle point, with the learned potential OrbMol-v2 (9 atoms): 128 s on 4 vCPUs (AMD EPYC).", "PBE0-D3(BJ) saddle search and vibrations, in the DFT code (9 atoms): 1,404 s on 8 vCPUs (AMD EPYC).", "single points in four functionals, with PBE0's charges and bond orders, in the DFT code (9 atoms): 135 s on 8 vCPUs (AMD EPYC).", "CCSD(T) in a triple-zeta basis, and MP2 in a quadruple-zeta one, in the DFT code, in which at least one calculation stopped for want of memory (9 atoms): 180 s on 16 vCPUs (AMD EPYC).", "CCSD(T) in a triple-zeta basis, and MP2 in a quadruple-zeta one, in the DFT code (9 atoms): 1,091 s on 32 vCPUs (AMD EPYC)."]}